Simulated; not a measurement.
{"formula": "Na2TaNbSe4", "space_group": "P-6m2", "property": "orbital make-up of the electronic states", "method": {"name": "r²SCAN, with Löwdin's projections of the states", "program": "our DFT code", "known_error": "In our tests on 61 crystals, our DFT code and VASP agreed within 0.05 eV on a centre and 1 point on a share nine times in ten, but another choice of orbitals often changes a share by 10 to 60% of itself, and typically moves a centre by 0.1 eV, or by 0.3 for an early metal's d and 0.7 for a metal's p."}, "notes": ["Our DFT code projects the states on free atoms' orbitals, made orthogonal by Löwdin's method, and our own script averages over energy, so counts and shares are approximate.", "A shell's centre is the mean energy of the middle 80% of its filled states, over all its element's atoms, and its marks are the means around their 10% and 90% points. Its count includes its share of the bonds, so a formally empty shell has one too.", "Energies are from the valence-band top, and states are counted down to −17 eV. A shell may have gaps between its marks, so its centre is a mean and needn't be a level. Weight in a distant band can pull a mark far out, and the centre too.", "The shares of the highest filled and the lowest empty state are means over any states that are degenerate with them. Those within 0.3 eV can differ, since a flatter band nearby can outweigh that state.", "The rest of the states lies in shells that aren't named, such as most elements' outer s, or in no orbital, as between the atoms. Most metals' empty p shells aren't projected on, so their neighbours' counts and shares take in part of that weight.", "These states are calculated without spin–orbit coupling, which would split Se 4p and Ta 5d."], "structure": {"cell": {"a": 3.552, "c": 14.859}, "sites": [["Na", "2g", 0, 0, 0.2499], ["Ta", "1a", 0, 0, 0], ["Nb", "1b", 0, 0, 0.5], ["Se", "2h", "1/3", "2/3", 0.1101], ["Se", "2i", "2/3", "1/3", 0.3894]], "relaxed_in": "r²SCAN", "starting_structure": "a calculated one from the Open Quantum Materials Database"}, "values": {"filled_shells": {"Ta 5d": {"electrons_per_atom": 4.1, "centre_eV": -3.03, "lower_mark_eV": null, "upper_mark_eV": -0.6}, "Nb 4d": {"electrons_per_atom": 4.2, "centre_eV": -3.04, "lower_mark_eV": null, "upper_mark_eV": -0.8}, "Se 4p": {"electrons_per_atom": 4.6, "centre_eV": -4.22, "lower_mark_eV": -6.1, "upper_mark_eV": -2.7}}, "shares_within_0.3_eV_of_the_valence_band_top_percent": {"Ta 5d": 66, "Se 4p": 15, "Nb 4d": 12, "the rest": 6}, "shares_within_0.3_eV_of_the_conduction_band_bottom_percent": {"Nb 4d": 38, "Ta 5d": 16, "Se 4p": 14, "the rest": 32}, "shares_of_the_highest_filled_state_percent": {"Ta 5d": 47, "Nb 4d": 28, "Se 4p": 19, "the rest": 6}, "shares_of_the_lowest_empty_state_percent": {"Nb 4d": 34, "Ta 5d": 17, "Se 4p": 13, "the rest": 36}}, "ground_state": {"method": "r²SCAN", "program": "our DFT code", "energy_above_hull_meV_per_atom": 0, "magnetic_order": "none"}, "notes_on_the_results": {"notes": ["Part of Ta 5d lies far down, among the s bands, which pull its lower mark down to −8.6 eV, so that isn't given as a value.", "Part of Nb 4d lies far down, among the s bands, which pull its lower mark down to −8.2 eV, so that isn't given as a value.", "The remaining notes are on the crystal's structure and ground state.", "At its size, the gap in r²SCAN is typically 20 to 40% too narrow, by our tests, and can be under half the real one."]}, "run_times": {"this_property": ["Our DFT code, r²SCAN single point with density of states (8 atoms, 300 k-points, 1,296-point k-mesh for the density of states): 11 s on 16 vCPUs (AMD EPYC)."]}}